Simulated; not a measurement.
{"formula": "AgInSe2", "space_group": "I-42d", "property": "point defect", "of": {"defect": "Ag on In's site"}, "method": {"name": "HSE06 supercell at one k-point, with the atoms held where r²SCAN+rVV10 left them after a search in PBEsol, and corrected for its size", "program": "VASP 6.6.1, with our DFT code for the band gap and the permittivities, and pydefect 0.10.1 for the correction", "known_error": "This sort of defect wasn't checked systematically, but donors' levels deeper than 0.1 eV were 0.3 eV from measured ones on average, and anion vacancies' 0.5 eV."}, "notes": ["Each charge's spin was chosen in PBEsol, at a k-point that splits degenerate levels, so a higher one may be the true one. Only the nearest neighbours are listed, so longer bonds may be left out.", "The remaining notes are on the crystal's structure and ground state.", "r²SCAN+rVV10 puts Cu's and Ag's filled d levels too high, so such a compound's gap is typically 0.6 to 1.1 eV too narrow, and can close."], "caution": "Some of these results are doubtful; see the notes after them.", "structure": {"cell": {"a": 6.117, "c": 11.803}, "sites": [["Ag", "4a", 0, 0, 0], ["In", "4b", 0, 0, 0.5], ["Se", "8d", 0.2555, 0.25, 0.125]], "relaxed_in": "r²SCAN+rVV10", "starting_structure": "a measured one from the Crystallography Open Database"}, "values": {"host_band_gap_eV": 0.93, "stable_charges": [0, -1, -2], "transition_levels": [{"charges": "0/-1", "above_valence_band_eV": null, "below_conduction_band_eV": null}, {"charges": "-1/-2", "above_valence_band_eV": 0.78, "below_conduction_band_eV": 0.15}]}, "ground_state": {"method": "r²SCAN+rVV10", "program": "our DFT code", "energy_above_hull_meV_per_atom": 0, "magnetic_order": "none"}, "notes_on_the_results": {"notes": ["Charges from +2 to −4 were calculated, in a supercell of 48 atoms whose images lie 11.3 Å apart. There, at one mean-value k-point, away from Γ, VASP relaxed 18 defect structures with PBEsol, and then, with r²SCAN+rVV10, the best at each charge that the defect held. A relaxation stops, often at its first step in the second functional, once it is predicted to gain under 4 meV more in the first or 8 meV in the second, and that gain is counted. One that runs out of steps may have up to 50 meV left. The size correction (after Kumagai and Oba) uses a static permittivity of 10.5 to 11.1 by axis, from our DFT code's perturbation theory with r²SCAN. That functional gives this crystal a direct gap of only 0.41 eV, so the permittivity is a rough one, from a coarse k-mesh that avoids the points of high symmetry.", "VASP then ran HSE06 on four of the defect's structures and on the perfect cell, with the atoms held. Those are the states that were stable in r²SCAN or might become so, and the hybrid hasn't tested any other charge. The valence-band top is the perfect cell's highest level, moved by r²SCAN's step from its k-point to the true top, and the gap of 0.9 eV is HSE06's by our DFT code.", "A carrier that is widely spread in r²SCAN isn't shown to be localised in the hybrid. In so small a cell its exchange with itself and the size correction then make its level too deep, so that isn't settled. In our tests such acceptors came out 0.15 to 0.35 eV deeper than measured.", "As the Fermi level rises through the gap, the defect's charge goes from 0 to −1, then −2. (0/−1) isn't settled, and came out 0.33 eV above the valence-band top and 0.60 eV below the conduction-band bottom. (−1/−2) lies 0.78 eV above the valence-band top and 0.15 eV below the conduction-band bottom. No positive state was found to be stable in the gap (though the crossing (+1/0) lies only 0.10 eV inside the valence band).", "Counting from the valence-band top, the study from r²SCAN+rVV10's energies, in the same gap, has (0/−1) at 0.19 eV. Not all of that study's levels are settled.", "At a charge of −2, it has 4 Se at 2.60 Å, where In had 4 Se at 2.60 Å. At a charge of −1, with one unpaired electron and 47% of the atoms' spin on two Se and one Ag, it has 4 Se at 2.59 Å, where In had 4 Se at 2.60 Å. At a charge of 0, with two unpaired electrons and 50% of the atoms' spin on four Se and one Ag, it has 4 Se at 2.59 Å, where In had 4 Se at 2.60 Å.", "Where Ag has a partly filled d or f shell, its levels are less sure, since its structures and spins are r²SCAN's, and a hybrid too can misplace such a shell. That near the conduction-band bottom, and at so high a charge, (−1/−2) may not lie in the gap at all, given the error of the correction for the cell's size."]}, "run_times": {"this_property": ["Our DFT code, r²SCAN single point, 2 runs (8 atoms): 8 s (75 k-points) and 14 s (200 k-points) on 4 vCPUs.", "Our DFT code, r²SCAN single point with band energies, 3 runs (8 atoms, 5×5×5 k-mesh): from 10 s (bands at 3 k-points) to 20 s (bands at 70 k-points) on 4 vCPUs (AMD EPYC), summing to 40 s.", "Our DFT code, HSE06 single point, 2 runs (8 atoms, 75 k-points): 35 to 37 s each on 16 vCPUs (AMD EPYC).", "Our DFT code, r²SCAN DFPT permittivity and Born charges with their ground state (8 atoms, 75 k-points): 2.3 min on 16 vCPUs (AMD EPYC).", "Our DFT code, r²SCAN DFPT Γ-point phonons with their ground state (8 atoms, 75 k-points): 11 min on 16 vCPUs (AMD EPYC).", "pydefect, finite-size charge corrections, 26 runs: 2 to 4 s each on 4 vCPUs, summing to 65 s.", "Its runs, timed or not, include those on the perfect crystal, and the semilocal search for the defect's structures."]}}